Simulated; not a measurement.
{"material": "amorphous B₅₁Mg₂₆Si₁₃Ca₁₀ oxide", "family": "silicate glasses and oxynitrides", "design": {"base": "B", "second": "Si", "second_percent": 13, "third": "Mg", "third_percent": 26, "fourth": "Ca", "fourth_percent": 10, "nitrogen": 0}, "nominal_atomic_percent": {"B": 21.38, "Ca": 4.19, "Mg": 10.9, "O": 58.07, "Si": 5.45}, "method": "One cell of this glass, which learned potentials quenched from the melt and DFT then relaxed. One cell's values scatter about the glass's. Springs kept the hot anions from pairing. So fast a quench leaves more disorder than a real glass has, and the composition may really crystallise or unmix. VASP then calculated the cells in r²SCAN+rVV10 at one k-point, without spin. A learned potential proposes how the ions follow a strain or a field, and directions in which it slides are pinned. That can leave one cell's modulus a fifth too high. The moduli are Voigt's averages, an upper bound. Neighbours are counted within 1.32 times the cation's usual distance to its three nearest anions, and their means are over the cations. The mean bond length averages each kind of bond's median. The formation energy is from the elements' crystals and molecules, with no correction. The electrons' responses are plain r²SCAN's. The spectrum is of independent electrons on a finer mesh, with the empty bands raised by HSE06's shift. Tauc's line is fitted where α is 30,000 to 200,000 per cm, and no gap is given where it ends well below the cells' lowest transitions. The index is at 633 nm, from ε∞ in a finite field, with that spectrum's dispersion.", "check_against_measurements": {"summary": "Against measurements on dense films and bulk glasses of oxides and oxynitrides, this method's mean error, and its root-mean-square error in a change, were: density 1% low and 5% (45 cases); Young's modulus 18% low and 21% (29 cases); index 1% high and 3% (34 cases); dielectric constant κ 3% low and 37% (76 cases); Tauc gap 13% low and 23% (31 cases, and 1 with no value). Over amorphous materials of all sorts, they were 1% high and 2% for 50 bond lengths, and 1% high and 13% for 53 coordination numbers. No formation energy or thermal conductivity was compared.", "properties": {"density": {"bar": "met", "least_change_taken_as_resolved": "12%"}, "Young's modulus": {"bar": "missed, with an error in a change of 21% (23% among films), against a bar of 11% and 64% for predicting no change", "least_change_taken_as_resolved": "26%"}, "refractive index": {"bar": "missed, with an error in a change of 4.1% among films, against a bar of 3.5% and 19% for predicting no change", "least_change_taken_as_resolved": "7%"}, "dielectric constant κ": {"bar": "missed, with an error in a change of 37% (45% among films), against a bar of 15% and 90% for predicting no change", "least_change_taken_as_resolved": "57%"}, "Tauc gap": {"bar": "missed, with an error in a change of 23%, against a bar of 9% and 39% for predicting no change", "least_change_taken_as_resolved": "26%"}, "mean bond length": {"bar": "missed, with an error in a change of 2.7% among films, against a bar of 2% and 22% for predicting no change", "least_change_taken_as_resolved": "4%"}, "mean coordination number": {"bar": "missed, with an error in a change of 13% (15% among films), against a bar of 10% and 69% for predicting no change", "least_change_taken_as_resolved": "17%"}}}, "atoms_in_the_cell": {"B": 22, "Ca": 4, "Mg": 11, "O": 58, "Si": 5}, "density_g_per_cm3": 2.476, "youngs_modulus_gpa": 80.404, "mean_coordination": 3.976, "mean_bond_length_angstrom": 1.76, "formation_energy_ev_per_atom": -2.804, "bulk_modulus_gpa": 64.055, "shear_modulus_gpa": 31.145, "failures": [], "structure_from_the_learned_potential": {"cubic_cell_side_angstrom": 10.511, "positions_angstrom": {"B": [[0.186, 1.068, 6.203], [1.458, 0.186, 8.121], [5.553, 5.482, 8.66], [0.355, 8.563, 0.714], [1.331, 1.978, 1.292], [5.541, 3.662, 10.415], [10.205, 3.93, 0.795], [1.939, 7.341, 4.893], [3.448, 8.945, 2.317], [0.922, 9.193, 6.254], [3.705, 2.714, 1.484], [10.101, 0.422, 0.545], [5.717, 0.39, 10.31], [7.513, 7.483, 10.429], [3.595, 10.213, 9.114], [8.457, 8.839, 3.62], [1.687, 7.287, 1.444], [1.35, 5.135, 7.452], [6.204, 9.035, 5.841], [7.61, 2.979, 3.743], [7.409, 9.744, 9.164], [9.88, 3.987, 8.755]], "Ca": [[3.723, 7.41, 6.889], [3.443, 10.379, 5.093], [4.646, 8.005, 10.282], [10.419, 7.383, 8.559]], "Mg": [[0.716, 9.824, 3.343], [8.281, 0.868, 4.661], [6.061, 7.559, 2.571], [0.313, 5.319, 3.231], [9.2, 1.236, 8.348], [8.572, 9.424, 6.582], [9.292, 3.672, 5.966], [6.03, 0.018, 2.747], [8.024, 5.228, 0.627], [3.191, 5.411, 3.202], [7.702, 2.032, 0.982]], "O": [[7.807, 1.894, 2.921], [0.347, 4.887, 8.424], [8.622, 7.605, 4.274], [0.587, 8.329, 2.029], [6.795, 5.614, 8.037], [10.213, 8.389, 6.208], [9.742, 5.274, 4.944], [5.017, 3.876, 4.89], [10.177, 9.61, 0.169], [2.972, 7.964, 1.431], [2.052, 8.506, 5.672], [1.713, 4.174, 3.997], [7.876, 2.784, 5.053], [1.72, 6.035, 1.976], [9.32, 0.768, 6.349], [6.819, 8.101, 6.785], [3.007, 2.251, 5.104], [0.521, 0.848, 1.527], [5.197, 5.948, 3.21], [6.569, 0.341, 9.182], [7.044, 10.044, 5.497], [1.684, 6.406, 7.355], [9.506, 4.023, 10.102], [5.241, 4.291, 9.255], [8.854, 6.559, 6.781], [9.328, 9.878, 3.791], [0.72, 1.232, 7.629], [6.622, 5.833, 5.445], [5.028, 1.229, 3.935], [2.657, 1.819, 1.476], [1.044, 7.594, 0.034], [1.192, 9.428, 7.686], [8.549, 9.78, 8.472], [9.22, 3.207, 7.898], [1.858, 4.088, 6.715], [3.916, 9.17, 8.377], [2.438, 0.463, 9.025], [7.111, 4.195, 3.301], [0.365, 2.365, 5.472], [3.035, 6.642, 4.704], [4.692, 6.49, 8.677], [4.96, 8.823, 5.463], [6.667, 6.825, 0.803], [4.456, 2.931, 0.403], [9.243, 1.261, 10.454], [6.778, 3.67, 0.446], [4.399, 0.038, 10.218], [6.951, 8.676, 9.927], [4.808, 9.042, 2.235], [7.332, 8.996, 2.882], [3.96, 3.357, 2.69], [0.686, 7.074, 4.375], [6.248, 0.754, 0.963], [9.61, 4.58, 1.802], [0.834, 3.169, 0.871], [8.661, 6.907, 10.082], [0.938, 10.505, 5.517], [2.666, 9.685, 3.127]], "Si": [[7.238, 6.514, 6.767], [1.726, 3.289, 5.312], [4.312, 2.623, 4.144], [6.006, 4.994, 4.208], [9.747, 6.906, 5.289]]}}, "structure_relaxed_by_dft": {"cubic_cell_side_angstrom": 10.515, "positions_angstrom": {"B": [[0.186, 1.075, 6.207], [1.446, 0.193, 8.138], [5.565, 5.484, 8.659], [0.344, 8.555, 0.71], [1.333, 1.968, 1.297], [5.556, 3.656, 10.42], [10.219, 3.936, 0.802], [1.955, 7.347, 4.898], [3.443, 8.942, 2.322], [0.928, 9.202, 6.257], [3.717, 2.7, 1.484], [10.104, 0.414, 0.538], [5.708, 0.388, 10.326], [7.52, 7.487, 10.437], [3.568, 10.214, 9.154], [8.467, 8.848, 3.616], [1.687, 7.283, 1.431], [1.348, 5.147, 7.444], [6.206, 9.057, 5.852], [7.632, 2.995, 3.744], [7.4, 9.749, 9.169], [9.881, 3.999, 8.76]], "Ca": [[3.725, 7.425, 6.902], [3.43, 10.39, 5.089], [4.643, 8.001, 10.288], [10.425, 7.396, 8.552]], "Mg": [[0.709, 9.834, 3.328], [8.285, 0.882, 4.665], [6.07, 7.551, 2.569], [0.318, 5.326, 3.234], [9.181, 1.246, 8.347], [8.58, 9.434, 6.58], [9.297, 3.685, 5.979], [6.028, 0.001, 2.748], [8.039, 5.231, 0.644], [3.188, 5.415, 3.202], [7.711, 2.022, 0.987]], "O": [[7.819, 1.902, 2.923], [0.341, 4.898, 8.413], [8.642, 7.609, 4.265], [0.571, 8.324, 2.029], [6.801, 5.609, 8.019], [10.22, 8.392, 6.21], [9.759, 5.276, 4.95], [5.041, 3.869, 4.893], [10.178, 9.605, 0.16], [2.966, 7.973, 1.42], [2.062, 8.515, 5.679], [1.722, 4.182, 3.994], [7.891, 2.802, 5.058], [1.723, 6.031, 1.968], [9.321, 0.77, 6.35], [6.836, 8.112, 6.783], [3.012, 2.257, 5.106], [0.521, 0.833, 1.529], [5.19, 5.942, 3.198], [6.55, 0.335, 9.188], [7.057, 10.053, 5.49], [1.68, 6.423, 7.343], [9.523, 4.043, 10.111], [5.25, 4.302, 9.268], [8.86, 6.563, 6.776], [9.335, 9.892, 3.79], [0.72, 1.241, 7.631], [6.615, 5.864, 5.428], [5.031, 1.216, 3.939], [2.662, 1.815, 1.482], [1.039, 7.583, 0.028], [1.18, 9.438, 7.695], [8.542, 9.791, 8.471], [9.218, 3.211, 7.907], [1.869, 4.097, 6.712], [3.882, 9.165, 8.414], [2.41, 0.463, 9.065], [7.129, 4.214, 3.298], [0.363, 2.375, 5.472], [3.053, 6.648, 4.704], [4.711, 6.503, 8.675], [4.951, 8.856, 5.499], [6.675, 6.818, 0.808], [4.471, 2.926, 0.407], [9.246, 1.258, 10.452], [6.801, 3.663, 0.44], [4.388, 0.033, 10.247], [6.949, 8.677, 9.937], [4.808, 9.03, 2.253], [7.337, 8.993, 2.88], [3.97, 3.349, 2.695], [0.7, 7.075, 4.384], [6.259, 0.745, 0.972], [9.624, 4.588, 1.816], [0.828, 3.154, 0.879], [8.676, 6.916, 10.089], [0.944, 10.515, 5.521], [2.654, 9.677, 3.134]], "Si": [[7.244, 6.52, 6.758], [1.729, 3.295, 5.311], [4.323, 2.619, 4.149], [6.012, 5.0, 4.201], [9.762, 6.912, 5.289]]}}, "run_times": ["melt and quench on the learned potential PET-MAD-S 1.6 (with VASP's single points, to correct its pressure), 6 runs (97 to 103 atoms): 6,260 to 6,596 s each on 4 vCPUs (AMD EPYC).", "r²SCAN+rVV10 relaxation in VASP, 6 runs (97 to 103 atoms): 326 to 1,444 s each on 16 vCPUs (AMD EPYC).", "r²SCAN response to a field in VASP, 4 runs (97 to 103 atoms): 1,024 to 1,287 s each on 16 vCPUs (AMD EPYC).", "r²SCAN+rVV10 force constants in VASP, 4 runs (97 to 103 atoms): 384 to 734 s each on 16 vCPUs (AMD EPYC, Intel Xeon).", "r²SCAN+rVV10 elastic constants in VASP, 6 runs (97 to 103 atoms): 910 to 1,057 s each on 16 vCPUs (AMD EPYC).", "HSE06 levels in VASP, 4 runs (97 to 103 atoms): 72 to 150 s each on 16 vCPUs (AMD EPYC).", "r²SCAN optical spectrum in VASP, 4 runs (97 to 103 atoms): 528 to 670 s each on 16 vCPUs (AMD EPYC).", "r²SCAN response to a field in VASP (again, by damped steps, as the Born charges had missed their sum rule) (100 atoms): 1,325 s on 16 vCPUs (AMD EPYC)."]}